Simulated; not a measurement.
{"formula": "CsGeI3", "space_group": "R3m", "property": "relaxed structure and ground state", "method": {"name": "r²SCAN", "program": "ABINIT 10.8.3", "in_general": "The crystal is relaxed with density functional theory in ABINIT, a plane-wave PAW code, using r²SCAN, a meta-GGA functional, with spin. DFT starts from a learned potential's guess (PET-MAD or PET-OMat) where that lies near the starting structure, and from the starting structure too where the guess goes far. A few collinear magnetic orders are tried wherever a moment survives, and the relaxation keeps the starting symmetry unless such an order lowers it. All this is at 0 K, for perfectly ordered crystals, without zero-point energy, spin–orbit coupling, a Hubbard U or long-range dispersion forces. ABINIT's PAW files are the JTH set, which was made with PBE.", "caveats": ["Spin–orbit coupling, which is left out, may narrow this gap. In our tests on 207 iodides, pooled over methods from PBE and r²SCAN to hybrids and G₀W₀, it took 0.2 eV off the gap in the median, and up to 0.5."]}, "values": {"volume_Å3_per_atom": 44.69, "density_g_per_cm3": 4.36, "formation_energy_eV_per_atom": -0.94, "band_gap_eV": 1.13, "least_direct_gap_eV": 1.13, "magnetic_order": "none"}, "structure": {"cell": {"a": 8.449, "c": 10.842}, "sites": [["Cs", "3a", 0, 0, 0], ["Ge", "3a", 0, 0, 0.4653], ["I", "9b", 0.1638, 0.8362, 0.3402]], "relaxed_in": "r²SCAN", "starting_structure": "a measured one from the Crystallography Open Database", "before_relaxation": {"space_group": "R3m", "cell": {"a": 8.358, "c": 10.61}, "sites": [["Cs", "3a", 0, 0, 0], ["Ge", "3a", 0, 0, 0.4706], ["I", "9b", 0.1639, 0.8361, 0.3391]]}}, "measured": ["Measured at an unlisted temperature: a = 8.358 Å and c = 10.610 Å (Stoumpos et al., Journal of the American Chemical Society, 2015; COD 4123710). The relaxed volume is 4.4% larger. In the measured cell, the relaxed fractional coordinates put every atom within 0.06 Å of its measured place."], "notes_on_the_results": {"notes": ["Relaxed CsGeI₃: space group R3m, 5 atoms in the primitive cell, 44.69 Å³ per atom, 4.36 g/cm³", "Neighbours: Cs has 12 I (6 at 4.23, 3 at 4.32 and 3 at 4.40 Å) [CsI₁₂ cuboctahedron]. Ge has 6 I (3 at 2.75 and 3 at 3.35 Å) [GeI₃ trigonal pyramid]. I has 2 Ge at 2.75 and 3.35 Å (167° apart) and 4 Cs (2 at 4.23, 1 at 4.32 and 1 at 4.40 Å).", "Formation energy: −0.940 eV per atom, from bcc Cs (space group Im-3m), Ge (space group Fd-3m) and solid I₂ (space group Cmce).", "Magnetism: no moments survive from a start with parallel spins.", "Band gap (r²SCAN): 1.13 eV, direct, at the zone-boundary point k = (0, 0, 1.5). Spin–orbit coupling, which is left out, may narrow this gap. In our tests on 207 iodides, pooled over methods from PBE and r²SCAN to hybrids and G₀W₀, it took 0.2 eV off the gap in the median, and up to 0.5. Here k is in the reciprocal axes of the conventional cell."]}, "run_times": {"this_calculation": ["ABINIT, r²SCAN single point (5 atoms, 3×3×3 k-mesh, spin-polarised, light settings): 83 s on 16 vCPUs (AMD EPYC).", "The learned potential PET-OMat, finite-difference Hessian to precondition DFT's relaxation, 2 runs (5 atoms): 9 to 11 s each on 4 vCPUs.", "ABINIT, r²SCAN relaxation, 2 runs (5 atoms, 6 steps): 6.8 min (108 k-points) and 7.0 min (3×3×3 k-mesh) on 16 vCPUs (AMD EPYC).", "ABINIT, r²SCAN single point with band energies (5 atoms, 54 k-points, bands at 39 k-points): 2.0 min on 16 vCPUs (AMD EPYC).", "Together these used 4.6 vCPU-hours."]}}